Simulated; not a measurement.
{"formula": "Bi2CuRhO6", "space_group": "P2_1/c", "property": "magnetic ground state among collinear orders", "method": {"name": "r²SCAN+U (U = 3 eV on Cu)", "program": "dft", "known_error": "It can choose the wrong order, or give one to a crystal that really has none, and on three antiferromagnets of divalent Cu in our tests, r²SCAN with a U made the strongest coupling 1.3 to 1.9 times the measured one. Its competing phases and elements may have used any of our builds. Put on one zero, their energies agreed within 0.13 meV per atom in nine of ten, but about one magnetic run in fifty ended in another state."}, "notes": ["The moments are spins alone, and a site's is that within a sphere whose radius is about 0.4 of its atom's shortest bond.", "A label such as O2 counts that element's sites, in the structure's order.", "The values with spin–orbit coupling rest on a further run, with no atom moved and the spins started along c. All the others leave it out.", "The polarisation is averaged over about 0.1 eV."], "caution": "Some of these results are doubtful; see the notes after them.", "values": {"magnetic_order": "ferrimagnetic", "kind_of_order_is_decided_in_this_method": true, "net_moment_μB_per_formula_unit": 0.01, "magnetisation_T": 0.001, "site_moments_μB": {"Cu": 0.61, "Rh": -0.3, "O2": -0.05, "O3": -0.07}, "spin_polarisation_at_fermi_level_percent": 54, "with_spin_orbit": {"sizes_of_spin_moments_μB": {"Cu": 0.61, "Rh": 0.27}, "net_spin_moment_μB_per_formula_unit": 0.07}, "without_it_on_the_same_k_points": {"sizes_of_spin_moments_μB": {"Cu": 0.61, "Rh": 0.3}, "net_spin_moment_μB_per_formula_unit": 0.01}, "list_of_orders": [{"order": "the ground state's order (spins opposed in all of the Cu–Rh pairs at 3.84 Å, all at 4.21 Å, none of the Cu–Cu pairs at 5.37 Å, none at 5.50 Å and none at 5.69 Å)", "energy_meV_per_magnetic_atom": 0}, {"order": "spins opposed in half of the Cu–Rh pairs at 3.84 Å, half at 4.21 Å, all of the Cu–Cu pairs at 5.37 Å, all at 5.50 Å and half at 5.69 Å", "energy_meV_per_magnetic_atom": 9.3}, {"order": "spins opposed in all of the Cu–Rh pairs at 3.84 Å, half at 4.21 Å, none of the Cu–Cu pairs at 5.37 Å, none at 5.50 Å and half at 5.69 Å", "energy_meV_per_magnetic_atom": 9.6}]}, "structure": {"cell": {"a": 5.368, "b": 5.504, "c": 9.956, "beta": 122.18}, "sites": [["Bi", "4e", 0.2133, 0.0537, 0.7237], ["Cu", "2a", 0, 0, 0], ["Rh", "2d", 0.5, 0, 0.5], ["O", "4e", 0.1554, 0.1902, 0.4769], ["O", "4e", 0.224, 0.715, 0.4295], ["O", "4e", 0.3786, 0.0517, 0.2747]], "relaxed_in": "r²SCAN+U (U = 3 eV on Cu)", "starting_structure": "a calculated one from the Alexandria database"}, "ground_state": {"method": "r²SCAN+U", "program": "dft", "energy_above_hull_meV_per_atom": 85}, "notes_on_the_results": {"notes": ["By their coarse meshes of k-points, the list's energies can be several meV off.", "The crystal's relaxation moved far from the starting structure.", "The pairs that O bridges at over 140° are Cu–O–Rh at 3.84 Å (142 to 149°) and 4.21 Å (147°), all opposed.", "This is the lowest state found from 18 collinear starts. The list's distances and energies, per Cu, are from rougher runs with fewer k-points, on the structure relaxed from parallel spins. Some spins of a parallel start turned over by themselves, so there is no relaxed parallel state to compare with. The list leaves out further states, from +11.1 up.", "The electrons with a U may settle in several states, and this is the lowest that a search found in this cell.", "The spin of the negative moments has a gap of 0.41 eV, with the Fermi level within 0.05 eV of its lower edge.", "The crystal comes out as a metal with its U, which suits insulators: a U favours moments, and an order of charges or orbitals that would open a gap can be missed."]}}